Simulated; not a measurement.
{"formula": "CaSe4Br6", "space_group": "P-1", "property": "refractive index and optical absorption", "method": {"name": "r²SCAN+rVV10 by independent particles, moved to HSE06's gap, without excitons, local fields, phonons or spin–orbit coupling", "program": "dft", "known_error": "In our tests on 54 crystals with direct gaps over 1.2 eV, it missed the refractive index measured below the gap by 3% on average, while Abbe numbers were about a quarter too high, and absorption near the edge was often only half the measured."}, "notes": ["Local fields, which are strong in a molecule or a molecular ion, would lower the index most along its bonds, and can halve the birefringence.", "The onsets share the error of HSE06's gap. In our tests on 150 semiconductors to which it gave 1 to 4 eV, HSE06 missed the measured gap by 0.3 eV on average, and was up to about 1 eV too narrow in ionic ones.", "Coordinates of k are in the reciprocal axes of the conventional cell.", "The remaining notes are on the crystal's structure and ground state.", "The gap of a halide in r²SCAN+rVV10 is typically 25 to 35% too narrow, by our tests."], "caution": "The crystal's structure or ground state is in some doubt; see the notes after the results.", "values": {"refractive_index_at_long_wavelengths": 2.65, "electronic_permittivity": 7.0, "refractive_index_at_589_nm": 3.08, "refractive_index_at_589_nm_by_polarisation": {"at 27° from a": 2.79, "at 36° from c": 3.18, "at 45° from b": 3.26}, "birefringence_at_long_wavelengths": 0.314, "birefringence_at_589_nm": 0.473, "abbe_number": null, "onset_of_direct_absorption_at_1_per_μm_eV": 2.48, "onset_above_band_gap_eV": 0.19, "onset_of_direct_absorption_at_10_per_μm_eV": 2.6, "direct_absorption_at_589_nm_per_μm": 0, "efficiency_of_an_ideal_solar_cell_0.5_μm_thick_by_direct_absorption_percent": 11.8}, "structure": {"cell": {"a": 6.583, "b": 7.034, "c": 8.155, "alpha": 81.2, "beta": 61.56, "gamma": 86.57}, "sites": [["Ca", "1a", 0, 0, 0], ["Se", "2i", 0.087, 0.5438, 0.66], ["Se", "2i", 0.2302, 0.6231, 0.3151], ["Br", "2i", 0.1229, 0.1383, 0.2612], ["Br", "2i", 0.2885, 0.6796, 0.9431], ["Br", "2i", 0.3612, 0.2218, 0.6424]], "relaxed_in": "r²SCAN+rVV10", "starting_structure": "a calculated one from the Alexandria database"}, "ground_state": {"method": "r²SCAN+rVV10", "program": "dft", "energy_above_hull_meV_per_atom": 44, "magnetic_order": "none"}, "notes_on_the_results": {"notes": ["Every transition is moved up by 0.67 eV, which makes the least direct gap 2.46 eV, as in HSE06. The band gap in HSE06 is 2.29 eV, and without phonons nothing is absorbed between the two.", "The transition across r²SCAN+rVV10's least direct gap, at a point near k = (0.37, −0.1, 0.3), is weak: its Kane energy 2|p|²/m is 0.42 eV, as a mean over polarisations. The first transition at that point whose mean Kane energy is 1 eV or more lies 0.51 eV higher.", "The polarisations' onsets lie close together: their spread, from where one reaches 1 per μm to where all do, is 0.08 eV.", "Up to 9 eV, the mean ε₂, smoothed by 0.1 eV, has peaks of 13 at 3.5 eV, 13 at 4.1 eV and 4.1 at 7.9 eV.", "The mean index rises by 0.8223 from 656 to 486 nm, for an Abbe number of 2.5, which doesn't count, since the crystal absorbs at or near those wavelengths.", "Sunlight (AM1.5G) offers 9.1 mA/cm² above the band gap of 2.29 eV, of which a film 500 nm thick on a mirror, with no reflection at its front, absorbs 6.5 by direct transitions. With only the radiative loss of a perfect absorber with that gap, a film's efficiency would be 11.8%.", "The remaining notes are on the crystal's structure and ground state.", "The crystal's relaxation moved far from the starting structure."]}, "run_times": {"this_property": ["HSE06 single point with band energies (11 atoms, 36 k-points, bands at 11 k-points): 47 s on 16 vCPUs (Intel Xeon).", "r²SCAN+rVV10 single point with independent-particle optics (11 atoms, 60 k-points, 121 bands, k·p interpolation between the k-points): 67 s on 16 vCPUs (Intel Xeon).", "r²SCAN+rVV10 single point with independent-particle optics (11 atoms, 60 k-points, 1 k-point for the optics, 27 empty bands): 17 s on 16 vCPUs (Intel Xeon).", "Together these used 35 vCPU-minutes."]}}